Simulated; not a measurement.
{"material": "amorphous In₆₉Zn₃₁ oxide", "family": "amorphous oxide semiconductors", "design": {"base": "In", "second": "Zn", "second_percent": 31, "third": null, "third_percent": 0, "fourth": null, "fourth_percent": 0}, "nominal_atomic_percent": {"In": 29.42, "O": 57.36, "Zn": 13.22}, "method": "One cell of this glass, which learned potentials quenched from the melt and DFT then relaxed. One cell's values scatter about the glass's. Springs kept the hot anions from pairing. So fast a quench leaves more disorder than a real glass has, and the composition may really crystallise or unmix. VASP then calculated the cells in r²SCAN+rVV10 at one k-point, without spin. A cell counts as relaxed if no force is over 0.15 eV/Å. A learned potential proposes how the ions follow a strain or a field, and directions in which it slides are pinned. That can leave one cell's modulus a fifth too high. The moduli are Voigt's averages, an upper bound. Neighbours are counted within 1.32 times the cation's usual distance to its three nearest anions, and their means are over the cations. The mean bond length averages each kind of bond's median. The formation energy is from the elements' crystals and molecules, whose runs had their own cutoff and k-meshes, with no correction. The electrons' responses are plain r²SCAN's. The spectrum is of independent electrons on a finer mesh, with the empty bands raised by HSE06's shift. Tauc's line is fitted where α is 30,000 to 200,000 per cm, and no gap is given where it ends well below the cells' lowest transitions. The index is at 633 nm, from ε∞ in a finite field, with that spectrum's dispersion.", "check_against_measurements": {"summary": "Against measurements on dense films and bulk glasses of oxides and oxynitrides, this method's mean error, and its root-mean-square error in a change, were: density 1% low and 5% (45 cases); Young's modulus 18% low and 21% (29 cases); index 1% high and 3% (34 cases); dielectric constant κ 3% low and 37% (76 cases); Tauc gap 13% low and 23% (31 cases, and 1 with no value). Over amorphous materials of all sorts, they were 1% high and 2% for 50 bond lengths, and 1% high and 13% for 53 coordination numbers. No formation energy or thermal conductivity was compared.", "properties": {"density": {"bar": "met", "least_change_taken_as_resolved": "12%"}, "Young's modulus": {"bar": "missed, with an error in a change of 21% (23% among films), against a bar of 11% and 64% for predicting no change", "least_change_taken_as_resolved": "26%"}, "refractive index": {"bar": "missed, with an error in a change of 4.1% among films, against a bar of 3.5% and 19% for predicting no change", "least_change_taken_as_resolved": "7%"}, "dielectric constant κ": {"bar": "missed, with an error in a change of 37% (45% among films), against a bar of 15% and 90% for predicting no change", "least_change_taken_as_resolved": "57%"}, "mean bond length": {"bar": "missed, with an error in a change of 2.7% among films, against a bar of 2% and 22% for predicting no change", "least_change_taken_as_resolved": "4%"}, "mean coordination number": {"bar": "missed, with an error in a change of 13% (15% among films), against a bar of 10% and 69% for predicting no change", "least_change_taken_as_resolved": "17%"}}}, "atoms_in_the_cell": {"In": 30, "O": 58, "Zn": 13}, "density_g_per_cm3": 6.548, "youngs_modulus_gpa": 102.478, "mean_coordination": 5.14, "mean_bond_length_angstrom": 2.111, "formation_energy_ev_per_atom": -1.696, "bulk_modulus_gpa": 99.261, "shear_modulus_gpa": 38.585, "failures": [], "structure_from_the_learned_potential": {"cubic_cell_side_angstrom": 11.045, "positions_angstrom": {"In": [[3.979, 6.878, 2.117], [1.272, 6.822, 4.87], [9.516, 4.647, 6.687], [6.737, 0.849, 0.292], [5.419, 8.854, 10.153], [8.037, 9.825, 8.905], [1.215, 2.948, 10.209], [1.601, 2.136, 2.897], [5.349, 4.768, 7.006], [9.315, 3.359, 1.737], [0.721, 10.446, 9.007], [3.787, 5.636, 10.081], [6.753, 8.522, 2.766], [1.71, 9.724, 1.996], [0.889, 5.408, 1.534], [1.473, 7.535, 10.176], [5.41, 10.848, 6.476], [9.357, 10.776, 6.424], [7.214, 4.021, 4.136], [4.664, 0.052, 2.422], [9.933, 0.568, 0.609], [9.335, 8.463, 0.237], [10.176, 9.292, 3.594], [7.394, 7.636, 5.867], [3.082, 8.777, 7.672], [7.496, 1.93, 7.546], [9.206, 6.273, 3.28], [4.007, 3.114, 1.26], [4.155, 8.503, 4.711], [6.804, 6.005, 0.853]], "O": [[0.327, 5.657, 6.28], [6.023, 9.112, 5.335], [10.668, 4.059, 0.108], [8.326, 5.57, 5.134], [3.43, 10.112, 6.02], [1.865, 9.454, 11.005], [8.249, 7.4, 1.65], [8.904, 0.572, 8.293], [9.652, 2.632, 6.156], [2.659, 0.583, 1.87], [6.317, 6.604, 7.286], [5.971, 9.943, 8.376], [3.309, 4.567, 6.468], [8.845, 8.758, 6.997], [6.764, 10.529, 2.468], [5.033, 1.896, 6.999], [7.768, 4.846, 2.31], [8.233, 10.402, 11.012], [10.674, 1.733, 2.314], [9.472, 6.063, 8.302], [2.485, 6.556, 0.714], [8.219, 2.363, 3.561], [4.823, 5.061, 0.863], [5.0, 4.327, 9.039], [10.508, 9.756, 1.568], [1.028, 1.65, 4.878], [0.854, 3.205, 8.167], [5.431, 4.093, 5.002], [8.423, 8.161, 4.112], [10.53, 4.666, 2.889], [7.805, 5.181, 10.314], [10.751, 6.833, 0.123], [5.554, 1.897, 1.672], [3.434, 2.994, 3.493], [10.087, 9.168, 9.448], [2.924, 7.44, 5.972], [7.37, 0.543, 6.023], [4.949, 10.599, 0.195], [3.301, 2.182, 10.329], [6.386, 1.884, 9.473], [1.122, 8.275, 8.225], [3.885, 7.654, 9.336], [1.167, 9.634, 4.047], [5.475, 7.049, 3.623], [2.517, 5.912, 3.405], [5.176, 0.646, 4.383], [7.456, 8.006, 9.908], [3.666, 9.038, 2.724], [9.368, 10.99, 4.38], [8.464, 2.055, 0.428], [0.462, 0.964, 10.378], [7.461, 3.982, 7.572], [5.571, 7.719, 0.931], [11.007, 7.34, 3.348], [0.363, 11.024, 6.959], [2.818, 10.613, 8.733], [1.958, 3.548, 1.223], [1.86, 5.465, 9.379]], "Zn": [[3.153, 0.124, 10.582], [10.028, 1.831, 4.303], [6.867, 3.712, 9.637], [10.32, 7.78, 7.917], [4.463, 2.219, 8.808], [9.883, 5.372, 10.069], [1.708, 4.852, 7.504], [7.546, 6.447, 8.744], [4.515, 2.291, 5.063], [7.279, 0.628, 4.008], [1.694, 10.89, 5.437], [0.418, 2.019, 6.795], [3.408, 4.654, 4.564]]}}, "structure_relaxed_by_dft": {"cubic_cell_side_angstrom": 10.982, "positions_angstrom": {"In": [[3.961, 6.85, 2.095], [1.285, 7.086, 4.797], [9.566, 4.536, 6.796], [6.694, 0.81, 0.321], [5.406, 8.81, 10.116], [8.05, 9.697, 8.82], [1.157, 3.114, 10.032], [1.542, 2.202, 2.838], [5.303, 4.674, 7.008], [9.216, 3.335, 1.712], [0.742, 10.394, 8.915], [3.768, 5.586, 10.048], [6.755, 8.475, 2.82], [1.695, 9.629, 1.999], [0.853, 5.462, 1.627], [1.439, 7.522, 10.124], [5.393, 10.774, 6.401], [9.326, 10.721, 6.348], [7.252, 3.952, 4.258], [4.601, 0.039, 2.411], [9.904, 0.602, 0.478], [9.293, 8.415, 0.238], [10.085, 9.185, 3.508], [7.408, 7.532, 5.897], [3.156, 8.725, 7.656], [7.421, 1.878, 7.534], [9.189, 6.164, 3.335], [3.953, 3.131, 1.261], [4.216, 8.36, 4.718], [6.773, 5.983, 0.934]], "O": [[0.249, 6.033, 6.295], [6.09, 9.04, 5.244], [10.56, 4.049, 0.132], [8.348, 5.501, 5.226], [3.444, 10.008, 5.953], [1.862, 9.44, 10.931], [8.243, 7.369, 1.686], [8.867, 0.545, 8.238], [9.547, 2.603, 5.989], [2.584, 0.565, 1.918], [6.223, 6.546, 7.257], [5.954, 9.81, 8.271], [3.241, 4.446, 6.465], [8.876, 8.69, 6.943], [6.72, 10.467, 2.423], [5.014, 1.89, 6.957], [7.724, 4.819, 2.391], [8.203, 10.335, 10.934], [10.587, 1.701, 2.228], [9.381, 6.029, 8.29], [2.456, 6.553, 0.707], [8.124, 2.313, 3.466], [4.797, 5.056, 0.903], [4.995, 4.276, 9.038], [10.502, 9.744, 1.545], [1.051, 1.578, 4.801], [0.456, 3.451, 7.944], [5.407, 4.086, 4.997], [8.443, 8.045, 4.144], [10.49, 4.521, 2.958], [7.727, 5.134, 10.324], [10.695, 6.797, 0.14], [5.469, 1.879, 1.641], [3.375, 3.033, 3.482], [10.093, 9.111, 9.407], [3.003, 7.321, 6.008], [7.341, 0.532, 5.969], [4.878, 10.543, 0.196], [3.189, 2.232, 10.234], [6.307, 1.803, 9.431], [1.186, 8.232, 8.166], [3.872, 7.587, 9.322], [1.133, 9.327, 4.173], [5.481, 6.95, 3.598], [2.507, 5.98, 3.431], [5.121, 0.649, 4.353], [7.417, 7.935, 9.868], [3.62, 8.978, 2.761], [9.327, 10.887, 4.305], [8.38, 2.078, 0.336], [0.47, 1.078, 10.178], [7.454, 3.924, 7.601], [5.558, 7.711, 0.962], [0.005, 7.221, 3.102], [0.385, 0.025, 6.897], [2.847, 10.592, 8.644], [1.927, 3.618, 1.209], [1.839, 5.315, 9.348]], "Zn": [[3.084, 0.172, 10.525], [9.95, 1.794, 4.19], [6.861, 3.611, 9.676], [10.409, 7.58, 7.646], [4.413, 2.166, 8.77], [9.768, 5.368, 10.052], [1.66, 5.005, 7.392], [7.451, 6.351, 8.723], [4.437, 2.3, 5.024], [7.216, 0.621, 3.964], [1.718, 10.786, 5.399], [0.398, 2.041, 6.667], [3.365, 4.692, 4.567]]}}, "run_times": ["melt and quench on the learned potential PET-MAD-S 1.6 (with VASP's single points, to correct its pressure), 6 runs (101 to 103 atoms): 2,182 to 7,752 s each on 16 vCPUs (AMD EPYC, Intel Xeon).", "r²SCAN+rVV10 relaxation in VASP, 6 runs (101 to 103 atoms): 899 to 7,197 s each on 16 vCPUs (AMD EPYC, Intel Xeon).", "r²SCAN response to a field in VASP, 4 runs (101 to 103 atoms): 2,246 to 3,924 s each on 16 vCPUs (AMD EPYC).", "r²SCAN+rVV10 force constants in VASP, 4 runs (101 to 103 atoms): 1,652 to 2,041 s each on 16 vCPUs (AMD EPYC, Intel Xeon).", "r²SCAN+rVV10 elastic constants in VASP, 6 runs (101 to 103 atoms): 2,103 to 5,009 s each on 16 vCPUs (AMD EPYC, Intel Xeon).", "HSE06 levels in VASP, 4 runs (101 to 103 atoms): 356 to 487 s each on 16 vCPUs (AMD EPYC, Intel Xeon).", "r²SCAN optical spectrum in VASP, 4 runs (101 to 103 atoms): 1,462 to 3,380 s each on 16 vCPUs (AMD EPYC)."]}